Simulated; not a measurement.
{"formula": "CrNi9Si2", "space_group": "P4/mmm", "property": "magnetic ground state among collinear orders", "method": {"name": "r²SCAN", "program": "dft", "known_error": "On metals of V to Ni other than oxides and halides in our tests, it told rightly whether a magnet has a net moment or is an antiferromagnet in 82 of 96, made strong magnets' net moments 14% too large on average, and gave moments to 13 of 22 that have no magnetic order. Its competing phases and elements may have used any of our builds. Put on one zero, their energies agreed within 0.13 meV per atom in nine of ten, but about one magnetic run in fifty ended in another state."}, "notes": ["The moments are spins alone, and a site's is that within a sphere whose radius is about 0.4 of its atom's shortest bond.", "A label such as Ni1 counts that element's sites, in the structure's order.", "The polarisation is averaged over about 0.1 eV.", "Moments that are too large can reverse the polarisation's sign, as they do in iron.", "r²SCAN puts the magnetic metals Cr, Fe and Co too low in energy beside many of their compounds, so one that has been made can seem unstable, most of all where that element is among its competing phases.", "In our tests r²SCAN made most magnetic metals' net moments too large, a few by over half. A weak moment can be several times too large, and even a large one may not be real."], "caution": "Some of these results are doubtful; see the notes after them.", "structure": {"cell": {"a": 3.487, "c": 10.431}, "sites": [["Cr", "1a", 0, 0, 0], ["Ni", "1c", 0.5, 0.5, 0], ["Ni", "2e", 0, 0.5, 0.5], ["Ni", "2h", 0.5, 0.5, 0.3357], ["Ni", "4i", 0, 0.5, 0.1705], ["Si", "2g", 0, 0, 0.3349]], "relaxed_in": "r²SCAN", "starting_structure": "a calculated one, made by putting other elements into a structure from the Materials Project or the Crystallography Open Database and relaxing it with the learned potential PET-OMat"}, "values": {"magnetic_order": "ferromagnetic", "kind_of_order_is_decided_in_this_method": false, "net_moment_μB_per_formula_unit": 1.92, "magnetisation_T": 0.18, "site_moments_μB": {"Cr": 2.28, "Ni1": 0.04, "Ni3": -0.03, "Ni4": -0.13}, "spin_polarisation_at_fermi_level_percent": 45, "list_of_orders": [{"order": "parallel spins", "energy_meV_per_magnetic_atom": 0}, {"order": "spins opposed in none of the Cr–Cr pairs at 3.49 Å, none at 4.93 Å and all at 10.43 Å", "energy_meV_per_magnetic_atom": 0.8}, {"order": "spins opposed in 1/4 of the Cr–Cr pairs at 3.49 Å, half at 4.93 Å and none at 10.43 Å", "energy_meV_per_magnetic_atom": 52}, {"order": "spins opposed in all of the Cr–Cr pairs at 3.49 Å, none at 4.93 Å and all at 10.43 Å", "energy_meV_per_magnetic_atom": 86}]}, "ground_state": {"method": "r²SCAN", "program": "dft", "energy_above_hull_meV_per_atom": 21}, "notes_on_the_results": {"notes": ["By their coarse meshes of k-points, the list's energies can be several meV off.", "The magnetic order is undecided, since the lowest states are too close to rank with confidence. One of them has opposed spins and no net moment, and the values are for another.", "This is the lowest state found from nine collinear starts. The list's distances and energies, per Cr, are from rougher runs with fewer k-points, on the structure relaxed from parallel spins. With the full k-points, and relaxed only where that promised a gain, the best other state lies 2.2 meV per Cr higher. The list leaves out further states, from +87 up."]}}